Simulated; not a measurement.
{"formula": "SrGa2O4", "space_group": "P2_1/c", "property": "point defect", "of": {"defect": "N on O's site", "site": ["O", "4e", 0.1524, 0.2439, 0.076]}, "method": {"name": "r²SCAN supercell at one k-point, searched from several starting structures in PBEsol, relaxed in VASP, given its energies by single points in our DFT code, corrected for its size, and set against HSE06's band edges", "program": "VASP 6.6.1 for the supercells' structures, with our DFT code for their energies, our DFT code for the band edges and the permittivity, and pydefect 0.10.1 for the correction", "known_error": "Twenty-four acceptors' levels were 0.26 eV from measured ones on average, and mostly too deep; formation energies were 0.5 eV off for Schottky and Frenkel pairs, nearly all in halides, and a like calculation of neutral oxygen vacancies was 0.8 eV off. All those tests but the oxygen vacancies' had VASP's energies for the supercells, and not our DFT code's. The cells weren't relaxed again in our DFT code, which would usually change the energies only slightly. A capture's relaxation and emission peak are more sensitive to that."}, "notes": ["The remaining notes are on the crystal's structure and ground state.", "The gap in r²SCAN is typically 20 to 30% too narrow, by our tests."], "caution": "Some of these results are doubtful; see the notes after them.", "values": {"host_band_gap_eV": 4.93, "stable_charges": null, "transition_levels": [{"charges": "+3/+2", "above_valence_band_eV": null, "below_conduction_band_eV": null}, {"charges": "+2/+1", "above_valence_band_eV": null, "below_conduction_band_eV": null}, {"charges": "+1/0", "above_valence_band_eV": null, "below_conduction_band_eV": null}, {"charges": "0/-1", "above_valence_band_eV": 2.99, "below_conduction_band_eV": 1.94}], "formation_energy_with_fermi_level_at_valence_band_top_eV": {"+3": null, "+2": -0.37, "+1": null, "0": 2.4, "-1": 5.39}, "formation_energy_with_fermi_level_in_mid_gap_eV": 2.4, "growth_for_these_energies": {"favours_the_defect": "most", "chemical_potentials_from_elements_at_0_K_eV": {"N": -1.03, "O": -3.45}, "in_equilibrium_with": ["N₂ gas at 1000 K and 1 bar", "solid Sr₃Ga₄O₉ from the Materials Project", "solid GaN from the Materials Project"]}, "unpaired_electrons": {"+3": null, "+2": 1, "+1": 0, "0": 1, "-1": 0}, "capture_of_a_carrier": {"charge_before": -1, "captures": "hole", "zero_phonon_line_eV": 2.99, "relaxation_energy_eV": 1.12, "mean_phonon_energy_meV": 50, "huang_rhys_factor": 22.3, "classical_barrier_to_nonradiative_capture_eV": 0.79, "emission_peak_if_radiative_eV": 1.88, "emission_width_at_300_K_eV": 0.64}}, "structure": {"cell": {"a": 8.387, "b": 8.99, "c": 10.687, "beta": 93.98}, "sites": [["Sr", "4e", 0.0041, 0.2119, 0.3692], ["Sr", "4e", 0.4639, 0.7374, 0.151], ["Ga", "4e", 0.1777, 0.0559, 0.1402], ["Ga", "4e", 0.2201, 0.5645, 0.3697], ["Ga", "4e", 0.2945, 0.1078, 0.6206], ["Ga", "4e", 0.3043, 0.5948, 0.8901], ["O", "4e", 0.0212, 0.0114, 0.8203], ["O", "4e", 0.1524, 0.2439, 0.076], ["O", "4e", 0.2173, 0.5647, 0.0419], ["O", "4e", 0.2261, 0.7495, 0.2926], ["O", "4e", 0.2594, 0.5859, 0.5395], ["O", "4e", 0.2829, 0.0792, 0.2983], ["O", "4e", 0.3516, 0.0585, 0.7859], ["O", "4e", 0.4903, 0.161, 0.5669]], "relaxed_in": "r²SCAN", "starting_structure": "a calculated one from the Materials Project"}, "ground_state": {"method": "r²SCAN", "program": "our DFT code", "energy_above_hull_meV_per_atom": 0, "magnetic_order": "none"}, "notes_on_the_results": {"notes": ["Charges from +3 to −1 were calculated, in a supercell of 112 atoms whose images lie 12.3 Å apart. There, at one mean-value k-point, away from Γ, VASP relaxed 19 defect structures with PBEsol, and then, with r²SCAN, the best at each charge that the defect held. A relaxation stops, often at its first step in the second functional, once it is predicted to gain under 4 meV more in the first or 8 meV in the second, and that gain is counted. One that runs out of steps may have up to 50 meV left. The size correction (after Kumagai and Oba) uses a static permittivity of 8.4 to 11.0 by axis. Of three sites it is on the one that is lowest at a charge of −1, by 0.05 and 0.13 eV in PBEsol. Its other charges were started only there, and on another site its levels may differ. Of the eight sites that O has, only three were calculated.", "Aligned by the mean electrostatic potential, HSE06's valence-band top lies 0.77 eV below r²SCAN's, and its conduction-band bottom 0.33 eV above r²SCAN's, whose gap is 3.83 eV with the supercell's settings. Unless it is said below, a deep level stays put while those edges move, so its depth changes by that edge's shift.", "The formation energies and levels are from single points in our DFT code with r²SCAN, at the same k-point, on the structures that VASP relaxed: the perfect cell's and the defect's at charges of +3, +2, +1, 0 and −1. The elements' energies are our DFT code's too, as the chemical potentials are. The structures, the spins, the orbitals that decide which states count and the relaxation that follows a capture are VASP's. So are r²SCAN's own gap and band edges above, and the energy by which the perfect crystal traps a carrier, which therefore compares only roughly with the energies here.", "At a charge of −1, it has 2 Ga at 1.82 Å and 1 Sr at 2.46 Å, where O had 2 Ga at 1.83 Å and 1 Sr at 2.49 Å. At a charge of 0, with one unpaired electron and 85% of the atoms' spin on one N, it has 2 Ga at 1.88 Å and 1 Sr at 2.55 Å, where O had 2 Ga at 1.83 Å and 1 Sr at 2.49 Å. At a charge of +2, with one unpaired electron and 91% of the atoms' spin on one N and one O, it has 1 O at 1.36 Å and 2 Ga at 1.94 to 2.02 Å, where O had 2 Ga at 1.83 Å and 1 Sr at 2.49 Å (of which 1 Sr is now 3.87 Å away), and lies 1.3 Å off the site, and one O atom has moved 1.0 Å towards the defect's site. At a charge of +3, with two unpaired electrons and 87% of the atoms' spin on one N and one O, it has 1 O at 1.27 Å, where O had 2 Ga at 1.83 Å and 1 Sr at 2.49 Å (of which 1 Sr is now 3.91 Å away and 2 Ga are now 2.21 to 2.24 Å away), and lies 1.4 Å off the site, and 2 Ga atoms have moved 0.8 to 1.1 Å away from the defect's site.", "At a charge of −1 the defect can capture a hole from the valence-band top, which frees 2.99 eV. The atoms then move, by 3.8 amu^½ Å in mass-weighted distance, and give 1.12 eV to phonons, so the emission peaks at 1.88 eV. Of that relaxation, 0.36 eV is the correction for the cell's size, mostly for the ions' polarisation beyond it. The motion and its forces are only those within the cell. By the forces that set off that motion, the phonons' mean energy is 50 meV, and so the Huang–Rhys factor is 22. That makes the band 0.56 eV wide at half its height in the cold, and 0.64 eV at 300 K. The two states' parabolas cross 0.79 eV up, which is the classical barrier to capture without light. Any error in HSE06's gap passes into these energies. Stiff modes rule the phonons' mean energy, so the Huang–Rhys factor is a lower bound. The hole is taken from its band's edge, though by this method it first traps itself in this crystal, by 1.20 eV, which would lower the zero-phonon line by as much. In our tests in GaN, this method's emission peaks were 0.15 to 0.9 eV too low.", "The closed shell at a charge of +1 came out unstable beside a stable open one, from whose structure it wasn't started. So a lower form or spin of it may have been missed, and its energy and levels aren't settled.", "These numbers aren't settled, and are only for information. With the Fermi level at the valence-band top, the formation energy came out at 1.65 eV at a charge of +1. Counted from the valence-band top, the runs put the level (+2/0) at 1.38 eV.", "N₂ and O₂ are taken as no richer than at 1000 K and 1 bar, and all else is at 0 K. With the Fermi level near enough to the valence-band top its energy may be below zero, and if so it would form until it had pushed the Fermi level back.", "By this method, the last hole at a charge of +3 is bound hardly more deeply, if at all, than one that traps itself in the perfect crystal, which gains 1.20 eV with its self-interaction avoided. So it may belong or pass to the host, and that charge may not be stable. Its structure at a charge of +1 isn't described here, and may differ by bonds that are broken or made. Each charge's spin was chosen at a k-point that splits degenerate levels, and in PBEsol unless another came close there, so a higher one may be the true one. Only the nearest neighbours are listed, so longer bonds may be left out. HSE06 often makes so wide a gap too narrow, by a few tenths of an eV or, in the widest, by over 2 eV, so levels may lie further from one edge or both than is given, and one just inside the true gap may be missed. The edges' error also passes into the formation energies of charged states, and of those with a shallow or localised carrier.", "At one or more charges, the potentials at the distant atoms, on which the correction for the supercell's size is aligned, disagree among themselves. So that correction is unusually uncertain there, and the values that it's likeliest to spoil aren't given.", "With two or more holes, this defect may have a lower structure than the search found, since the atoms around it can then bond or move in more ways than were tried. So the values that this is likeliest to change aren't given, and the others are for the structures that were found."]}, "run_times": {"this_property": ["Our DFT code, r²SCAN single point (56 atoms, 12 k-points): 14 s on 16 vCPUs (AMD EPYC).", "Our DFT code, r²SCAN single point, 6 runs (112 atoms, 1 k-point): from 77 s to 5.1 min (spin-polarised, charged cell) on 4 vCPUs (Intel Xeon), summing to 16 min.", "Our DFT code, HSE06 single point (56 atoms, 8 k-points): 3.0 min on 32 vCPUs (AMD EPYC).", "Our DFT code, r²SCAN single point with band energies (56 atoms, 30 k-points, bands at 4 k-points): 21 s on 16 vCPUs (AMD EPYC).", "Our DFT code, r²SCAN DFPT Γ-point phonons, permittivity and Born charges with their ground state (56 atoms, 12 k-points, further k-points of its own for the field's response): 7.0 min on 16 vCPUs (AMD EPYC).", "pydefect, finite-size charge corrections, 22 runs: 2 to 3 s each on 4 vCPUs, summing to 58 s.", "Its runs, timed or not, include those on the perfect crystal, and any on an element, but not those behind its hull of competing phases."]}}